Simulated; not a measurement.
{"property": "adsorption energy", "adsorbate": "EtSH", "adsorbate_name": "ethanethiol", "adsorbate_formula": "C2H6S", "surface": "bare C54-TiSi₂(001)", "series": ["Adsorption of H2S and the thiols, RSH, on bare C54-TiSi₂(001), changing the group R", "Adsorption of ethyl compounds, EtX, on bare C54-TiSi₂(001), changing the head group X", "Adsorption of EtSH on bare silicides and aluminides, changing the compound"], "definition": "The energy of the slab with one adsorbate, less those of the relaxed clean slab and the free adsorbate, so that a negative one means binding. It has no zero-point, thermal or spin–orbit term.", "method": "Plane-wave PAW DFT, with a dipole correction and Gaussian smearing of 0.2 eV, extrapolated to none. r²SCAN+rVV10 relaxed the slabs at a cutoff of 570 eV with a shifted 2×2 mesh, and their energies are single points with a Γ-centred 3×3 mesh. rev-vdW-DF2, vdW-DF2 and optB88-vdW each relaxed the lowest structure and its references again, with no search of its own (so a looser form may be lower in it) and with the slab scaled to its own lattice, at 510 eV (570 for vdW-DF2 and optB88-vdW). The free adsorbate is in a box, at Γ with 0.01 eV of smearing, relaxed from a conformer that the learned potential OrbMol chose. The DFT code's cutoffs are the middle of a smooth edge, and its single points have its search for lower electronic states. The slab's runs have no spin.", "slab": "The slab was cut from the bulk crystal, with 4 atomic layers. The lowest 2 are held at the bulk's places. Its cell has 32 Ti and 64 Si, and one adsorbate on one side, which is 0.64 per nm².", "search": "The learned potential PET-MAD with D3 and another learned potential proposed poses from 240 starts and 48 further moves. DFT took a few steps in 10 trials, and went on to relax 4. The search was for the whole molecule, and didn't look for its reactions, whose products may lie much lower. Starts were put in contact, so a barrier may lie between the gas and a structure here.", "known_errors": "This sort of face wasn't checked against measurements. On others r²SCAN+rVV10 mostly bound small adsorbates too strongly, with mean errors of 23% for atoms, radicals and CO on bare metals, 31% for other molecules there and 41% on bare conducting compounds. Against the RPA on its own structures, on Cu, Ru, Mo and TiN, r²SCAN+rVV10 bound molecules more strongly by 0.42 eV on average (44%, in 38 cases), and atoms and radicals by 0.45 eV (12%, in 17). rev-vdW-DF2 did so by 21% and 13%. In 70 random cases, two searches that were at least as thorough as this one differed by over 0.05 eV in five (by up to 1.2 eV, or about 50%), and in a sixth only one of them found a minimum with the molecule whole. So a lower structure is missed in a few per cent or more. In 25 cases, 1.3 to 2 times the area moved the energy by 0.02 eV on average (1%), and 0.19 at most. On ten metallic faces two more held layers moved CO's and O's energies by 0.06 eV on average (2%), and by 0.13 at most.", "notes": ["This four-layer slab takes a slight (2×1) distortion, which is calculated and not a measured one.", "The energies here count from a higher, metastable form."], "adsorption_energy_eV": {"r²SCAN+rVV10": -1.21, "rev-vdW-DF2": -1.17, "vdW-DF2": null, "optB88-vdW": null}, "why_null": {"vdW-DF2": "The slab doesn't keep its form in that functional, where atoms of the clean one moved by up to 1.0 Å.", "optB88-vdW": "The slab doesn't keep its form in that functional, where atoms of the clean one moved by up to 1.2 Å."}, "agreement": "The 2 functionals agree on the sign. They span 0.04 eV, or 3% of r²SCAN+rVV10's value.", "log10_of_the_desorption_rate_per_s": {"about": "Only an estimate, which takes the binding energy for the barrier. Its prefactor of 1e16 per second is assumed, and could be off by two or three powers of ten. Each 0.1 eV of error in the energy is about another, and r²SCAN+rVV10 mostly binds too strongly, so the true rate is probably higher, and may lie outside the range. A reaction may come first.", "150 °C": {"r²SCAN+rVV10": 2, "range_over_the_functionals": [2, 2]}, "300 °C": {"r²SCAN+rVV10": 5, "range_over_the_functionals": [5, 6]}}, "in_r²SCAN+rVV10": {"geometry": {"about": "A bond here is a distance within 0.4 Å of the sum of two covalent radii, or 0.3 Å with H.", "binding": "Its S is bonded to 1 Ti of the surface.", "bonds_to_the_surface": {"adsorbate S (which had bonds to 1 C and 1 H) to surface Ti": {"ang": [2.56], "bond_index_ICOBI": [0.4]}}, "height_of_its_lowest_S_over_the_outermost_Si_and_Ti_ang": 2.62, "its_most_changed_bonds_free_and_adsorbed_ang": {"S–C": [[1.822, 1.836]]}, "angles_free_and_adsorbed_deg": {"at its bonded S": [[96.6], [96.4]]}, "largest_move_in_the_slab_but_for_H_ang": {"Ti": 0.08}, "shortest_distance_to_its_periodic_images_ang": 10.17}, "parts_of_the_energy_eV": {"straining_the_slab": 0.04, "straining_the_adsorbate": 0.01, "joining_the_two_in_those_shapes": -1.26}, "rVV10's_term_within_the_whole_eV": -0.26, "bader_charges_e": {"net_on_the_adsorbate's_atoms": -0.03, "at_its_closest_bonds_before_and_after": {"adsorbate S (which had bonds to 1 C and 1 H)": [0.0, -0.1], "surface Ti": [1.23, 1.29]}}, "dipole_of_the_free_adsorbate_debye": 1.72, "work_function_clean_and_covered_eV": [3.84, 3.37], "d_band_centre_of_the_clean_site_from_the_fermi_level_eV": {"Ti": 0.97}, "structure": {"about": "In Å, from the slab's nearest atom, with z along the outward normal.", "cell_ang": [[12.547, 0.0, 0.0], [-1.763, 12.492, 0.0], [0.0, 0.0, 27.0]], "adsorbate": ["C -1.53 -0.25 4.83", "C -1.54 -0.43 3.32", "S 0.08 -0.03 2.56", "H -2.50 -0.53 5.24", "H -0.76 -0.87 5.29", "H -1.33 0.79 5.10", "H -1.71 -1.47 3.03", "H -2.30 0.19 2.83", "H 0.06 1.29 2.84"], "nearest_atoms_of_the_slab": ["Ti 0.00 0.00 0.00", "Si -2.70 0.71 -0.11", "Si -1.66 -2.36 -0.09", "Si -0.85 2.72 0.01", "Si 1.89 1.95 -0.02", "Si 0.87 -2.45 -0.09", "Si 2.79 -0.45 -0.04", "Ti -4.33 -1.65 -0.09", "Si -5.22 0.79 -0.07", "Ti -3.59 3.14 -0.09"]}}, "as_the_other_functionals_relaxed_it": {"rev-vdW-DF2": {"lattice_longer_by_percent": 0.6, "bond_from_its_S_to_Ti_ang": 2.56}}, "orbital_levels_from_the_vacuum_eV": {"about": "An empty level within 1.2 eV of the vacuum is left out.", "r²SCAN+rVV10": {"free_adsorbate": {"highest_filled": -5.78}}}, "runs_below": "They are those on the slab with its adsorbate, and any that ran out of memory. The references' had like inputs, and are left out with their warnings. The first steps were stopped after six on purpose, which the DFT code can call a failure.", "run_times": ["relaxations with a learned potential, and not DFT (105 atoms): 17 s on one shared H100.", "search for poses with the learned potential PET-MAD-S 1.6.0 and D3 (105 atoms): 2,306 s on 16 vCPUs (AMD EPYC).", "r²SCAN+rVV10 first steps from several poses in the DFT code, 3 runs (105 atoms): 720 to 1,318 s each on 8 vCPUs (AMD EPYC).", "r²SCAN+rVV10 relaxation, 4 runs (105 atoms): 87 to 494 s each on 8 vCPUs (AMD EPYC).", "r²SCAN+rVV10 single point, 4 runs (105 atoms): 233 to 566 s each on 16 vCPUs (AMD EPYC).", "rev-vdW-DF2 relaxation (105 atoms): 688 s on 8 vCPUs (AMD EPYC).", "rev-vdW-DF2 single point (105 atoms): 61 s on 16 vCPUs (AMD EPYC).", "vdW-DF2 relaxation (105 atoms): 1,188 s on 8 vCPUs (AMD EPYC).", "vdW-DF2 single point (105 atoms): 115 s on 16 vCPUs (AMD EPYC).", "optB88-vdW relaxation (105 atoms): 1,220 s on 8 vCPUs (AMD EPYC).", "optB88-vdW single point (105 atoms): 81 s on 16 vCPUs (AMD EPYC)."]}